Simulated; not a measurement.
{"formula": "HoCr6Ge6", "space_group": "Amm2", "property": "Bader charges", "method": {"name": "r²SCAN, with Bader's analysis of the density", "program": "our DFT code", "known_error": "In our tests on ten compounds of lanthanides with 4f in the core, our DFT code's charge on the lanthanide was 0.03 to 0.08 e higher than VASP's, and no other element's differed by more."}, "notes": ["Sites are numbered by element in the order of the structure's list, and are given only where an element's atoms differ by 0.05 e or more.", "A Bader charge is not an oxidation state: in a salt it's usually smaller, and in an alloy it also counts how the atoms share the space.", "Our own script averages the atoms' charges, and gives any maximum of the density on a bond between two like atoms of a non-metal or metalloid to those atoms.", "Electrons between the atoms, as in an electride, count as an atom's unless the density has a maximum there.", "The remaining notes are on the crystal's structure and ground state.", "Ho is calculated as trivalent, with its 4f electrons held in the core, so their moment and levels are left out. Its PAW file is pslibrary's, regenerated with an added f projector that was set by agreement with VASP.", "r²SCAN puts the magnetic metals Cr, Fe and Co too low in energy beside many of their compounds, so one that has been made can seem unstable, most of all where that element is among its competing phases.", "r²SCAN can give a metal moments that are too large, or that the real one lacks, and can choose the wrong order.", "r²SCAN's large moments on Cr made several metals' volumes over 5% too large in our tests."], "caution": "The crystal's structure or ground state is in some doubt; see the notes after the results.", "values": {"mean_charges_e": {"Ho": 1.55, "Cr": 0.5, "Ge": -0.76}, "charges_of_unlike_sites_e": {"Ge1": -0.63, "Ge2": -1.08, "Ge3": -0.57}, "mean_basin_volumes_Å3": {"Ho": 15.6, "Cr": 12.1, "Ge": 19.3}}, "structure": {"cell": {"a": 8.276, "b": 9.348, "c": 5.276}, "sites": [["Ho", "2a", 0, 0, 0], ["Cr", "4c", 0.2527, 0, 0.4789], ["Cr", "8f", 0.2505, 0.2437, 0.2613], ["Ge", "4c", 0.3466, 0, 0.9792], ["Ge", "4d", 0, 0.1619, 0.5073], ["Ge", "4e", 0.5, 0.1646, 0.5137]], "relaxed_in": "r²SCAN", "starting_structure": "a calculated one from the Materials Project"}, "ground_state": {"method": "r²SCAN", "program": "our DFT code", "energy_above_hull_meV_per_atom": 9, "magnetic_order_without_4f_moments": "antiferromagnetic"}, "notes_on_the_results": {"notes": ["The remaining notes are on the crystal's structure and ground state.", "The crystal's relaxation began in space group P6/mmm with 13 atoms in the primitive cell, and didn't keep that symmetry.", "One compound that might be among its lowest competing phases, Cr₁₁Ge₈ (from the Materials Project, space group Pnma, with 76 atoms in its primitive cell), went uncalculated, so the energy above the hull may be too low.", "A non-collinear magnetic order, of which none was calculated, is likely to be lower."]}, "run_times": {"this_property": ["Our DFT code, r²SCAN single point with Bader charges (26 atoms, 224 k-points, spin-polarised): 2.8 min on 16 vCPUs (AMD EPYC)."]}}